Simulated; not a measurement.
{"formula": "Co2NbSn", "space_group": "Fm-3m", "property": "magnetocrystalline anisotropy and orbital moments", "method": {"name": "r²SCAN with spin–orbit coupling, by second variation with a local stand-in for r²SCAN's exchange–correlation kernel in the spins' response", "program": "dft", "known_error": "On 20 ferromagnetic metals in our tests, given their measured structures and orders, it had the measured easy direction for 15 and the anisotropy constant within a factor of two for 10, but another order can reverse its sign."}, "notes": ["The finest k-mesh has 1,728 points, with 133 empty bands and a smearing of 0.1 eV.", "By its cubic symmetry the crystal has no anisotropy of second order.", "The remaining notes are on the crystal's structure and ground state.", "r²SCAN puts the magnetic metals Cr, Fe and Co too low in energy beside many of their compounds, so one that has been made can seem unstable, most of all where that element is among its competing phases.", "r²SCAN can give a metal moments that are too large, or that the real one lacks, and can choose the wrong order."], "caution": "Some of these results are doubtful; see the notes after them.", "structure": {"cell": {"a": 6.161}, "sites": [["Co", "8c", 0.25, 0.25, 0.25], ["Nb", "4a", 0, 0, 0], ["Sn", "4b", 0.5, 0.5, 0.5]], "relaxed_in": "r²SCAN", "starting_structure": "a calculated one from the Open Quantum Materials Database"}, "values": {"anisotropy_constant_MJ_per_m3": null}, "ground_state": {"method": "r²SCAN", "program": "dft", "energy_above_hull_meV_per_atom": 95, "magnetic_order": "ferromagnetic"}, "notes_on_the_results": {"notes": ["The cell in which it was calculated lacks the crystal's cubic symmetry, so the constant below is only that cell's error, and isn't given as a value.", "Spin–orbit coupling is added to the collinear state by second variation. In r²SCAN the spin moments within atomic spheres are Co 1.45, Nb 0.20 μB. The net spin moment gives μ₀M = 0.60 T.", "The easiest direction comes out as [1 0 −1]. Spins along [101] cost 0.0000 meV per magnetic atom more, and along b, the hardest, 0.0012. The barrier between the first two is K = 0.0000 MJ/m³, to within about 0.0179 from the k-points and their smearing. K is too near its error, so which direction is easier isn't settled.", "In meV per magnetic atom, the energy along [101] less that along [1 0 −1] is made of +0.0000 from spin–orbit coupling in second variation and +0.0000 from the dipolar fields of every atom's moment (without a sample's shape). Half the change in each element's spin–orbit energy is Co +0.0000, Nb +0.0000, Sn +0.0000. That splits what two elements cause together equally between them, and would add up to the first part if second order were exact.", "Orbital moments within atomic spheres, in second variation, with the spins along [1 0 −1] and then along [101], and positive where parallel to the atom's spin: Co 0.047 and 0.047; Nb −0.011 and −0.011 μB.", "The anisotropy field 2|K|/M would be 0.0000 T and the hardness 0.00, but no field, magnetic hardness or energy product is given as a value, since K's sign isn't settled.", "The elements' parts nearly cancel, so second variation may be far off a self-consistent result.", "The remaining notes are on the crystal's structure and ground state.", "The crystal's relaxation began in space group Pmma with 16 atoms in the primitive cell, and ended within 0.03 Å of the higher symmetry of space group Fm-3m."]}, "run_times": {"this_property": ["r²SCAN single point with force-theorem magnetic anisotropy, 2 runs (16 atoms, 216 k-points, spin-polarised): 85 s and 4.3 min (1,728-point k-mesh for the non-self-consistent bands) on 16 vCPUs (AMD EPYC).", "pymatgen, Ewald sums of magnetic dipoles: 1 s on 4 vCPUs (Intel Xeon).", "Together these used 92 vCPU-minutes."]}}